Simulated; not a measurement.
{"formula": "ZrPtGa", "space_group": "P-62m", "property": "plasma frequency and Fermi velocity", "method": {"name": "r²SCAN", "program": "The DFT code and BoltzTraP2 26.3.1", "known_error": "In our tests on 28 metals, its plasma frequencies missed the measured ones by 13% in the median and were mostly too high, most of all in the magnets Fe and FeSn, at 1.7 and 2.6 times the measured."}, "notes": ["BoltzTraP2 interpolated the bands from 294 irreducible k-points. The sums over the Fermi surface are at 300 K, without spin–orbit coupling. The plasma frequency is Drude's, unscreened. All electrons are taken to have one mean free path λ, which isn't calculated. Correlations that make electrons heavier are left out.", "The remaining notes are on the crystal's structure and ground state.", "A real form can lie above another if it is made at high pressure or temperature. DFT can also misrank two forms, as r²SCAN puts rutile above anatase, and hcp Co above bcc."], "caution": "Some of these results are doubtful; see the notes after them.", "structure": {"cell": {"a": 7.128, "c": 3.599}, "sites": [["Zr", "3f", 0.3964, 0, 0], ["Pt", "1a", 0, 0, 0], ["Pt", "2d", "1/3", "2/3", 0.5], ["Ga", "3g", 0.7358, 0, 0.5]], "relaxed_in": "r²SCAN", "starting_structure": "a calculated one from the Materials Project"}, "values": {"plasma_frequency_eV": 3.23, "rms_fermi_velocity_1e5_m_per_s": 5.79, "resistivity_times_mean_free_path_1e-16_ohm_m2": 27.8, "lowest_plasma_frequency_eV": 0.82, "highest_plasma_frequency_eV": 5.47, "resistivity_times_mean_free_path_along_best_axis_1e-16_ohm_m2": 9.67, "resistivity_times_mean_free_path_along_worst_axis_1e-16_ohm_m2": 437}, "ground_state": {"method": "r²SCAN", "program": "dft", "energy_above_hull_meV_per_atom": 9, "magnetic_order": "none"}, "notes_on_the_results": {"notes": ["The plasma frequency is 0.82 eV in the ab plane and 5.47 along c, with a root mean square of 3.23. On their own k-mesh, these sums have 0.21 states per eV and atom at the Fermi level.", "The resistivity times λ is 437 × 10⁻¹⁶ Ω m² in the ab plane and 9.67 along c, with a harmonic mean of 27.8.", "Its free electrons move almost only along one direction. Such a metal often opens a gap by a Peierls distortion, which needs a larger cell or less symmetry than the relaxation allows.", "The remaining notes are on the crystal's structure and ground state.", "The crystal lies 9 meV per atom above another structure of this formula, one from the Materials Project in space group P-62c."]}, "run_times": {"this_property": ["r²SCAN single point with band energies, 2 runs (9 atoms, 396 k-points): 25 s (bands at 56 k-points) and 34 s (bands at 120 k-points) on 4 vCPUs (AMD EPYC).", "r²SCAN single point with band energies, 3 runs (9 atoms, 396 k-points): from 14 s (bands at 294 k-points) to 31 s (bands at 320 k-points) on 16 vCPUs (AMD EPYC), summing to 65 s.", "BoltzTraP2, band interpolation and Boltzmann transport, 3 runs (9 atoms, 5 bands): from 4 s (56 irreducible k-points) to 6 s (294 irreducible k-points) on 4 vCPUs (AMD EPYC), summing to 14 s.", "Together these used 22 vCPU-minutes."]}}